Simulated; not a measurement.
{"material": "amorphous Si₇₄K₂₆ oxide", "family": "silicate glasses and oxynitrides", "design": {"base": "Si", "second": "K", "second_percent": 26, "third": null, "third_percent": 0, "fourth": null, "fourth_percent": 0, "nitrogen": 0}, "nominal_atomic_percent": {"K": 9.96, "O": 61.69, "Si": 28.35}, "method": "One cell of this glass, which learned potentials quenched from the melt and DFT then relaxed. One cell's values scatter about the glass's. Springs kept the hot anions from pairing. So fast a quench leaves more disorder than a real glass has, and the composition may really crystallise or unmix. VASP then calculated the cells in r²SCAN+rVV10 at one k-point, without spin. A cell counts as relaxed if no force is over 0.15 eV/Å. A learned potential proposes how the ions follow a strain or a field, and directions in which it slides are pinned. That can leave one cell's modulus a fifth too high. The moduli are Voigt's averages, an upper bound. Neighbours are counted within 1.32 times the cation's usual distance to its three nearest anions, and their means are over the cations. The mean bond length averages each kind of bond's median. The formation energy is from the elements' crystals and molecules, whose runs had their own cutoff and k-meshes, with no correction. The electrons' responses are plain r²SCAN's. The spectrum is of independent electrons on a finer mesh, with the empty bands raised by HSE06's shift. Tauc's line is fitted where α is 30,000 to 200,000 per cm, and no gap is given where it ends well below the cells' lowest transitions. The index is at 633 nm, from ε∞ in a finite field, with that spectrum's dispersion.", "check_against_measurements": {"summary": "Against measurements on dense films and bulk glasses of oxides and oxynitrides, this method's mean error, and its root-mean-square error in a change, were: density 1% low and 5% (45 cases); Young's modulus 18% low and 21% (29 cases); index 1% high and 3% (34 cases); dielectric constant κ 3% low and 37% (76 cases); Tauc gap 13% low and 23% (31 cases, and 1 with no value). Over amorphous materials of all sorts, they were 1% high and 2% for 50 bond lengths, and 1% high and 13% for 53 coordination numbers. No formation energy or thermal conductivity was compared.", "properties": {"density": {"bar": "met", "least_change_taken_as_resolved": "12%"}, "Young's modulus": {"bar": "missed, with an error in a change of 21% (23% among films), against a bar of 11% and 64% for predicting no change", "least_change_taken_as_resolved": "26%"}, "refractive index": {"bar": "missed, with an error in a change of 4.1% among films, against a bar of 3.5% and 19% for predicting no change", "least_change_taken_as_resolved": "7%"}, "dielectric constant κ": {"bar": "missed, with an error in a change of 37% (45% among films), against a bar of 15% and 90% for predicting no change", "least_change_taken_as_resolved": "57%"}, "Tauc gap": {"bar": "missed, with an error in a change of 23%, against a bar of 9% and 39% for predicting no change", "least_change_taken_as_resolved": "26%"}, "mean bond length": {"bar": "missed, with an error in a change of 2.7% among films, against a bar of 2% and 22% for predicting no change", "least_change_taken_as_resolved": "4%"}, "mean coordination number": {"bar": "missed, with an error in a change of 13% (15% among films), against a bar of 10% and 69% for predicting no change", "least_change_taken_as_resolved": "17%"}}}, "atoms_in_the_cell": {"K": 10, "O": 63, "Si": 29}, "density_g_per_cm3": 2.208, "youngs_modulus_gpa": 37.686, "mean_coordination": 4.744, "mean_bond_length_angstrom": 2.098, "formation_energy_ev_per_atom": -2.845, "static_dielectric_constant": 4.832, "refractive_index": 1.46, "tauc_gap_ev": 6.333, "bulk_modulus_gpa": 21.315, "shear_modulus_gpa": 15.633, "electronic_dielectric_constant": 2.106, "hse06_gap_between_levels_at_gamma_ev": 5.377, "failures": [], "structure_from_the_learned_potential": {"cubic_cell_side_angstrom": 11.881, "positions_angstrom": {"K": [[4.907, 8.472, 2.591], [8.583, 2.345, 5.129], [9.842, 2.432, 9.144], [9.964, 9.729, 10.626], [4.972, 7.993, 7.665], [8.896, 9.927, 7.027], [0.174, 4.694, 3.767], [0.434, 0.421, 5.122], [4.302, 11.046, 9.187], [4.45, 2.052, 2.895]], "O": [[4.059, 3.625, 10.132], [10.09, 7.91, 5.65], [8.307, 5.351, 1.319], [6.775, 7.489, 10.111], [10.536, 4.382, 11.363], [3.263, 5.85, 0.59], [2.463, 4.384, 2.745], [5.026, 2.241, 8.03], [9.461, 6.664, 3.201], [6.002, 4.782, 8.84], [2.703, 2.079, 6.738], [10.127, 9.268, 3.346], [6.166, 10.323, 7.178], [6.666, 4.089, 2.975], [4.827, 5.409, 4.219], [4.994, 5.34, 6.778], [7.09, 2.197, 9.77], [8.788, 8.182, 1.432], [7.204, 3.01, 0.535], [1.203, 6.457, 8.849], [0.261, 2.33, 11.158], [4.783, 0.498, 6.142], [8.806, 5.858, 10.047], [7.13, 0.93, 7.368], [7.566, 9.863, 3.156], [0.551, 1.471, 8.69], [11.259, 6.895, 10.689], [11.817, 6.005, 6.59], [10.241, 11.699, 8.62], [0.013, 7.349, 4.259], [2.647, 4.543, 5.702], [1.312, 4.064, 7.838], [10.542, 1.28, 3.558], [7.117, 5.034, 5.515], [2.836, 9.273, 8.144], [6.692, 7.245, 1.032], [0.707, 8.548, 6.617], [0.402, 8.887, 9.248], [2.684, 1.421, 10.523], [3.273, 3.097, 0.665], [9.664, 1.307, 0.975], [1.941, 7.671, 11.054], [5.717, 5.411, 11.312], [7.466, 6.374, 7.716], [7.368, 3.49, 7.395], [0.452, 2.917, 5.579], [7.546, 0.503, 2.496], [0.567, 11.632, 10.303], [9.003, 8.232, 8.848], [11.402, 3.072, 1.675], [7.085, 11.724, 5.003], [5.135, 1.604, 11.448], [6.993, 6.682, 3.358], [1.128, 4.596, 0.335], [8.983, 3.17, 2.585], [9.114, 10.692, 1.19], [4.606, 7.855, 11.564], [4.765, 3.059, 5.473], [3.777, 6.158, 9.813], [10.951, 4.962, 8.875], [5.21, 11.159, 3.102], [7.494, 0.487, 11.714], [0.744, 10.901, 7.646]], "Si": [[8.436, 0.287, 1.154], [6.268, 11.692, 6.439], [1.69, 3.356, 6.408], [11.669, 7.462, 5.906], [10.363, 5.587, 10.275], [8.052, 6.809, 2.048], [3.771, 2.458, 11.165], [6.618, 5.038, 7.229], [4.293, 1.961, 6.596], [8.049, 7.033, 9.125], [1.089, 1.311, 10.24], [11.768, 3.604, 0.206], [10.22, 2.121, 2.297], [11.794, 11.788, 8.73], [2.538, 4.513, 1.208], [8.9, 9.523, 2.296], [6.65, 2.268, 8.186], [4.239, 4.641, 5.524], [6.738, 1.88, 11.337], [4.914, 4.978, 9.952], [6.724, 11.272, 3.446], [1.303, 9.373, 7.918], [6.467, 5.329, 4.067], [3.339, 6.876, 11.225], [0.732, 7.493, 9.992], [7.788, 3.906, 1.79], [10.295, 7.766, 3.988], [6.057, 7.008, 11.49], [0.394, 5.352, 8.01]]}}, "structure_relaxed_by_dft": {"cubic_cell_side_angstrom": 11.852, "positions_angstrom": {"K": [[4.904, 8.541, 2.554], [8.511, 2.377, 5.084], [9.793, 2.444, 9.128], [9.914, 9.687, 10.637], [4.945, 7.958, 7.655], [8.882, 9.896, 7.037], [0.225, 4.693, 3.747], [0.417, 0.413, 5.115], [4.275, 11.07, 9.109], [4.442, 2.064, 2.85]], "O": [[4.093, 3.617, 10.097], [10.014, 7.843, 5.66], [8.272, 5.361, 1.271], [6.776, 7.504, 10.045], [10.493, 4.361, 11.404], [3.306, 5.807, 0.601], [2.525, 4.308, 2.758], [5.003, 2.236, 7.991], [9.424, 6.642, 3.186], [6.013, 4.779, 8.804], [2.681, 2.053, 6.704], [10.096, 9.243, 3.372], [6.158, 10.273, 7.142], [6.65, 4.092, 2.943], [4.806, 5.413, 4.201], [4.985, 5.314, 6.753], [7.071, 2.192, 9.73], [8.822, 8.173, 1.406], [7.187, 2.998, 0.515], [1.185, 6.422, 8.871], [0.309, 2.364, 11.127], [4.769, 0.478, 6.112], [8.758, 5.816, 10.043], [7.107, 0.92, 7.336], [7.534, 9.849, 3.108], [0.502, 1.47, 8.657], [11.215, 6.862, 10.72], [11.753, 5.95, 6.615], [10.152, 11.673, 8.67], [11.849, 7.318, 4.287], [2.631, 4.528, 5.706], [1.311, 4.028, 7.846], [10.47, 1.25, 3.553], [7.103, 5.038, 5.476], [2.805, 9.265, 8.118], [6.705, 7.301, 0.998], [0.648, 8.499, 6.653], [0.394, 8.86, 9.281], [2.692, 1.412, 10.427], [3.236, 3.061, 0.625], [9.658, 1.332, 0.943], [1.931, 7.621, 11.076], [5.737, 5.426, 11.274], [7.477, 6.36, 7.676], [7.353, 3.48, 7.352], [0.421, 2.917, 5.571], [7.549, 0.525, 2.474], [0.552, 11.619, 10.297], [9.072, 8.162, 8.827], [11.428, 3.03, 1.706], [7.084, 11.698, 4.973], [5.125, 1.571, 11.402], [6.964, 6.688, 3.316], [1.128, 4.623, 0.389], [8.982, 3.194, 2.546], [9.141, 10.685, 1.201], [4.601, 7.848, 11.516], [4.749, 3.041, 5.434], [3.772, 6.14, 9.785], [10.92, 4.916, 8.914], [5.195, 11.189, 3.075], [7.492, 0.469, 11.667], [0.669, 10.86, 7.65]], "Si": [[8.442, 0.298, 1.135], [6.259, 11.647, 6.405], [1.669, 3.338, 6.399], [11.594, 7.407, 5.936], [10.314, 5.556, 10.303], [8.041, 6.815, 2.016], [3.769, 2.437, 11.104], [6.617, 5.032, 7.187], [4.273, 1.942, 6.556], [8.06, 7.004, 9.088], [1.086, 1.322, 10.194], [11.759, 3.602, 0.24], [10.201, 2.116, 2.293], [11.71, 11.757, 8.739], [2.562, 4.482, 1.22], [8.896, 9.507, 2.29], [6.628, 2.262, 8.147], [4.22, 4.625, 5.497], [6.727, 1.86, 11.295], [4.93, 4.979, 9.919], [6.715, 11.27, 3.415], [1.261, 9.345, 7.929], [6.442, 5.336, 4.031], [3.344, 6.844, 11.212], [0.717, 7.458, 10.016], [7.772, 3.913, 1.755], [10.249, 7.733, 4.002], [6.065, 7.029, 11.435], [0.381, 5.308, 8.035]]}}, "run_times": ["melt and quench on the learned potential PET-MAD-S 1.6 (with VASP's single points, to correct its pressure), 6 runs (99 to 102 atoms): 3,376 to 11,395 s each on 4 vCPUs (AMD EPYC, Intel Xeon).", "r²SCAN+rVV10 relaxation in VASP, 6 runs (99 to 102 atoms): 504 to 870 s each on 16 vCPUs (AMD EPYC, Intel Xeon).", "r²SCAN response to a field in VASP, 4 runs (99 to 102 atoms): 1,040 to 2,027 s each on 16 vCPUs (AMD EPYC, Intel Xeon).", "r²SCAN+rVV10 force constants in VASP, 4 runs (99 to 102 atoms): 792 to 967 s each on 16 vCPUs (AMD EPYC).", "r²SCAN+rVV10 elastic constants in VASP, 6 runs (99 to 102 atoms): 895 to 1,965 s each on 16 vCPUs (AMD EPYC, Intel Xeon).", "HSE06 levels in VASP, 4 runs (99 to 102 atoms): 201 to 250 s each on 16 vCPUs (AMD EPYC, Intel Xeon).", "r²SCAN optical spectrum in VASP, 4 runs (99 to 102 atoms): 715 to 1,168 s each on 16 vCPUs (AMD EPYC, Intel Xeon).", "r²SCAN response to a field in VASP (again, by damped steps, as the Born charges had missed their sum rule), 2 runs (99 to 102 atoms): 2,316 to 2,918 s each on 16 vCPUs (AMD EPYC)."]}